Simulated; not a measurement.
{"formula": "SrSc2In3", "space_group": "P4/mmm", "property": "Bader charges", "method": {"name": "r²SCAN, with Bader's analysis of the density", "program": "our DFT code", "known_error": "In our tests on over 100 crystals, our DFT code's and VASP's mean charges of an element differed by 0.01 e in the median, and by about 0.3 e at most, in perchlorates, where our DFT code's match a calculation with all the electrons."}, "notes": ["Sites are numbered by element in the order of the structure's list, and are given only where an element's atoms differ by 0.05 e or more.", "A Bader charge is not an oxidation state: in a salt it's usually smaller, and in an alloy it also counts how the atoms share the space.", "Our own script averages the atoms' charges, and gives any maximum of the density on a bond between two like atoms of a non-metal or metalloid to those atoms.", "Electrons between the atoms, as in an electride, count as an atom's unless the density has a maximum there."], "values": {"mean_charges_e": {"Sr": 1.24, "Sc": 1.36, "In": -1.32}, "charges_of_unlike_sites_e": {"In1": -1.27, "In2": -1.35}, "mean_basin_volumes_Å3": {"Sr": 21.0, "Sc": 13.7, "In": 34.9}}, "structure": {"cell": {"a": 3.679, "c": 11.318}, "sites": [["Sr", "1a", 0, 0, 0], ["Sc", "2g", 0, 0, 0.3503], ["In", "1d", 0.5, 0.5, 0.5], ["In", "2h", 0.5, 0.5, 0.2039]], "relaxed_in": "r²SCAN", "starting_structure": "a calculated one from the Alexandria database"}, "ground_state": {"method": "r²SCAN", "program": "our DFT code", "energy_above_hull_meV_per_atom": 54, "magnetic_order": "none"}, "run_times": {"this_property": ["Our DFT code, r²SCAN single point with Bader charges (6 atoms, 588 k-points): 14 s on 4 vCPUs (AMD EPYC)."]}}